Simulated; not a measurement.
{"formula": "Sc2O3", "space_group": "R-3c", "property": "refractive index and optical absorption", "method": {"name": "r²SCAN by independent particles, moved to HSE06's gap, without excitons, local fields, phonons or spin–orbit coupling", "program": "dft", "known_error": "In our tests on 54 crystals with direct gaps over 1.2 eV, it missed the refractive index measured below the gap by 3% on average, while Abbe numbers were about a quarter too high, and absorption near the edge was often only half the measured."}, "notes": ["The onsets share the error of HSE06's gap. In our tests on 19 crystals other than halides to which it gave over 6 eV, HSE06 missed the measured gap, mostly an edge of absorption, by 0.65 eV on average, and was usually too narrow.", "Coordinates of k are in the reciprocal axes of the conventional cell.", "The remaining notes are on the crystal's structure and ground state.", "The gap in r²SCAN is typically 20 to 30% too narrow, by our tests."], "caution": "The crystal's structure or ground state is in some doubt; see the notes after the results.", "values": {"refractive_index_at_long_wavelengths": 1.99, "electronic_permittivity": 3.97, "refractive_index_at_589_nm": 2.03, "refractive_index_at_589_nm_by_polarisation": {"across c": 2.05, "along c": 1.98}, "birefringence_at_long_wavelengths": 0.063, "birefringence_at_589_nm": 0.068, "abbe_number": 40, "onset_of_direct_absorption_at_1_per_μm_eV": 6.18, "onset_above_band_gap_eV": 0.15, "onset_of_direct_absorption_at_10_per_μm_eV": 6.25, "direct_absorption_at_589_nm_per_μm": 0, "efficiency_of_an_ideal_solar_cell_0.5_μm_thick_by_direct_absorption_percent": 0.0}, "measured": ["Measured on Sc2O3 (Ia-3): electronic permittivity 4 (from n squared).", "Measured on Sc2O3 (Ia-3): electronic permittivity 4 (square of refractive index).", "Measured on Sc2O3 (cubic, Ia-3): refractive index 1.964.", "Measured on Sc2O3 (cubic, Ia-3): refractive index 1.9943 (at 589 nm).", "Measured on Sc2O3 (Ia-3): refractive index 1.88 (at 550 nm).", "Measured on Sc2O3 (Ia-3): refractive index 1.994 (at 589 nm).", "Measured on Sc2O3 (phase not stated): refractive index 1.994 (at 589 nm, only one index listed)."], "structure": {"cell": {"a": 5.333, "c": 14.222}, "sites": [["Sc", "12c", 0, 0, 0.1441], ["O", "18e", 0.2992, 0, 0.25]], "relaxed_in": "r²SCAN", "starting_structure": "a calculated one from the Materials Project"}, "ground_state": {"method": "r²SCAN", "program": "dft", "energy_above_hull_meV_per_atom": 37, "magnetic_order": "none"}, "notes_on_the_results": {"notes": ["Every transition is moved up by 1.32 eV, which makes the least direct gap 6.18 eV, as in HSE06. The band gap in HSE06 is 6.03 eV, and without phonons nothing is absorbed between the two.", "The transition across r²SCAN's least direct gap, at a point near k = (0.29, 0.29, 0), is weak: its Kane energy 2|p|²/m is 0.30 eV, as a mean over polarisations (0.41 across c and 0.06 along c). The first transition at that point whose mean Kane energy is 1 eV or more lies 1.64 eV higher. But absorption is strong just above that gap, so the transition across the least direct gap doesn't describe the edge.", "The polarisations' onsets lie close together: their spread, from where one reaches 1 per μm to where all do, is 0.01 eV.", "Up to 13 eV, the mean ε₂, smoothed, has peaks of 7.1 at 8.0 eV and 8.9 at 9.9 eV.", "The remaining notes are on the crystal's structure and ground state.", "The crystal lies 37 meV per atom above another structure of this formula, a measured one (COD 4501808) in space group Ia-3."]}, "run_times": {"this_property": ["HSE06 single point with band energies (10 atoms, 50 k-points, bands at 4 k-points): 16 s on 16 vCPUs (Intel Xeon).", "r²SCAN single point with independent-particle optics, 2 runs (10 atoms, 162 k-points): 8 s (1 k-point for the optics, 39 empty bands) and 6.2 min (48 empty bands) on 4 vCPUs (AMD EPYC).", "Together these used 30 vCPU-minutes."]}}